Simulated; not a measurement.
{"formula": "AuAlS2", "space_group": "R-3m", "property": "elastic stiffness", "method": {"name": "r²SCAN, from the stresses under strains of about 1% with the atoms relaxed, at 0 K", "program": "dft", "known_error": "In our tests of r²SCAN on semiconductors and insulators without moments, the bulk modulus was typically 6% from the measured one (167 crystals), and the shear modulus 4%, mostly too high (57)."}, "notes": ["The constants are the independent ones, in Voigt's notation, with x along a and y in the plane of a and b.", "The first three moduli are a polycrystal's, as Hill's means of Reuss's and Voigt's bounds, and they give the sound speeds and the Debye temperature. The hydrostatic bulk modulus is a single crystal's, in the limit of zero pressure. The minimum conductivity is Cahill's estimate of what vibrations alone would carry in the same solid fully disordered, at high temperature, and isn't the crystal's.", "An elastically stable crystal can still have unstable vibrations.", "The values leave out spin–orbit coupling.", "The remaining notes are on the crystal's structure and ground state.", "The gap in r²SCAN is typically 20 to 30% too narrow, by our tests."], "caution": "Some of these results are doubtful; see the notes after them.", "values": {"bulk_modulus_GPa": 87.9, "shear_modulus_GPa": 32.8, "young_modulus_GPa": 87.5, "poisson_ratio": 0.33, "elastically_stable": true, "elastic_constants_GPa": {"C11": 123, "C12": 38.7, "C13": 51.5, "C33": 349, "C44": 13.3, "C14": 7.5}, "density_g_per_cm3": 6.17, "hydrostatic_bulk_modulus_GPa": 78.2, "bulk_modulus_bounds_GPa": [78.2, 97.6], "shear_modulus_bounds_GPa": [21.6, 44.0], "universal_anisotropy_index": 5.4, "bulk_over_shear_modulus": 2.68, "young_moduli_along_x_y_z_GPa": [99.9, 99.9, 316], "linear_compressibilities_along_x_y_z_per_TPa": [5.82, 5.82, 1.15], "longitudinal_sound_speed_km_per_s": 4.62, "transverse_sound_speed_km_per_s": 2.31, "mean_sound_speed_km_per_s": 2.59, "debye_temperature_K": 287, "minimum_lattice_thermal_conductivity_W_per_m_K": 0.71}, "structure": {"cell": {"a": 3.541, "c": 21.426}, "sites": [["Au", "3a", 0, 0, 0], ["Al", "3b", 0, 0, 0.5], ["S", "6c", 0, 0, 0.1074]], "relaxed_in": "r²SCAN", "starting_structure": "a calculated one from the Open Quantum Materials Database"}, "ground_state": {"method": "r²SCAN", "program": "dft", "energy_above_hull_meV_per_atom": 0, "magnetic_order": "none"}, "notes_on_the_results": {"notes": ["The crystal is so anisotropic that its polycrystal's shear modulus, and what follows from that, is only a rough guide."]}, "run_times": {"this_property": ["r²SCAN relaxation in a fixed cell for the elastic constants, 5 runs (4 atoms, 256 k-points): from 6 s (1 step) to 13 s (4 steps) on 4 vCPUs (AMD EPYC), summing to 54 s."]}}